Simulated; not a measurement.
{"formula": "Y8Sn5Bi", "space_group": "I-4", "property": "Mössbauer parameters", "of": {"nucleus": "119Sn"}, "method": {"name": "r²SCAN", "program": "dft", "known_error": "In our tests its isomer shifts missed 27 measured ones by 0.12 mm/s on average, and its splittings were typically a quarter off, and too large for tin(II)."}, "notes": ["The parameters are for atoms at rest. Velocities are for the γ ray of 23.87 keV. The splitting has the sign of eQVzz, for the excited level's tabulated quadrupole moment Q of −132 mb (Stone, IAEA, INDC(NDS)-0833, 2021). A site's number counts its element's sites in the structure's order.", "The hyperfine field rests on the calculated magnetic order, leaves out its orbital and dipolar parts, and isn't given as a value. At Sb in Pd₂MnSb it was 15% too large (Phys. Rev. C 13, OSTI 7362589).", "The isomer shift is against CaSnO₃ or SnO₂, from the density at the nucleus by a straight line that is fitted to the measured shifts of 27 sites. How well it ranks similar crystals hasn't been tested.", "Spin–orbit coupling is left out, which can move the gradients at and beside Sn and Bi. In our tests it moved some heavy elements' by next to nothing, and Bi's in Bi₂Se₃ by over half.", "The gradients are those of the magnetic state, whose order, uneven filling of the orbitals or slight distortion can give a site a gradient or an asymmetry that the structure's symmetry forbids."], "caution": "The crystal's structure or ground state is in some doubt; see the notes after the results.", "values": {"sites": {"Sn1": {"isomer_shift_mm_per_s": 1.82, "quadrupole_splitting_mm_per_s": -0.58, "Vzz_1e21_V_per_m2": 6.99, "asymmetry": 0, "Vzz_axis": "along c", "contact_hyperfine_field_T": null}, "Sn2": {"isomer_shift_mm_per_s": 1.81, "quadrupole_splitting_mm_per_s": -0.59, "Vzz_1e21_V_per_m2": 7.04, "asymmetry": 0.22, "Vzz_axis": "at right angles to c", "contact_hyperfine_field_T": null}}, "mean_isomer_shift_mm_per_s": 1.81}, "structure": {"cell": {"a": 9.317, "c": 9.304}, "sites": [["Y", "8g", 0.0713, 0.1752, 0.3047], ["Y", "8g", 0.0713, 0.3186, 0.9413], ["Sn", "2a", 0, 0, 0], ["Sn", "8g", 0.1267, 0.2501, 0.623], ["Bi", "2c", 0, 0.5, 0.25]], "relaxed_in": "r²SCAN", "starting_structure": "a calculated one from the Alexandria database"}, "ground_state": {"method": "r²SCAN", "program": "dft", "energy_above_hull_meV_per_atom": 22, "magnetic_order": "ferromagnetic", "kind_of_order_is_decided_in_this_method": false}, "notes_on_the_results": {"notes": ["At Sn1 the calculation gives a contact hyperfine field of −4.1 T, counted as positive along the crystal's net spin moment.", "At Sn2 the calculation gives a contact hyperfine field of −4.0 T, counted as positive along the crystal's net spin moment.", "By Löwdin's projections, Sn1's valence shell holds 1.37 s and 3.35 p electrons, of which the p orbital along the axis of Vzz holds 1.09 electrons, and the two across it 1.13 each on average; Sn2's valence shell holds 1.37 s and 3.36 p electrons, of which the p orbital along the axis of Vzz holds 1.09 electrons, and the two across it 1.13 each on average. These counts move charge from anions to cations, so they compare only between sites with like neighbours, and to about 0.03 electron. In our tests an imbalance of under 0.2 electron followed the gradient poorly. In a few test crystals an s electron was worth about +3.6 mm/s of shift, and a p electron −0.4.", "The remaining notes are on the crystal's structure and ground state.", "The magnetic order is undecided, since no order with opposed spins was tried. DFT often gives a metal weak moments that the real one lacks, so this one's may not be real."]}, "run_times": {"this_property": ["r²SCAN single point with electric field gradients, 2 runs (14 atoms, spin-polarised): 62 s (6×6×6 k-mesh) and 2.0 min (500 k-points) on 16 vCPUs (AMD EPYC).", "r²SCAN single point (14 atoms, 6×6×6 k-mesh, spin-polarised): 82 s on 16 vCPUs (AMD EPYC).", "Together these used 71 vCPU-minutes."]}}